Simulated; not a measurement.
{"formula": "CaAgP", "space_group": "P4/nmm", "property": "spin–orbit splittings at the band edges", "method": {"name": "r²SCAN with spin–orbit coupling", "program": "dft", "known_error": "In our tests on 11 semiconductors with no atom heavier than tellurium, r²SCAN's split-off energies were typically 5% under the measured ones (in Carrier and Wei, arXiv:cond-mat/0403409), while its gaps are usually too narrow, and its spin splittings have had only one test against measurement (Sakano et al., arXiv:1205.3005)."}, "notes": ["The bands, and so the gap, were made self-consistent with spin–orbit coupling, with no atom moved.", "The crystal has an inversion, which with time reversal keeps every level twofold, so no band's spins are split."], "values": {"r²SCAN_gap_without_the_coupling_eV": 0.52, "r²SCAN_gap_with_the_coupling_eV": 0.52, "valence_top_at": "Γ", "conduction_bottom_at": "M", "valence_spin_splitting_meV": 0, "valence_spin_splitting_coefficient_α_eV_Å": 0, "conduction_spin_splitting_meV": 0, "conduction_spin_splitting_coefficient_α_eV_Å": 0}, "structure": {"origin_choice": 2, "cell": {"a": 4.159, "c": 7.108}, "sites": [["Ca", "2c", 0.25, 0.25, 0.3336], ["Ag", "2a", 0.75, 0.25, 0], ["P", "2c", 0.25, 0.25, 0.7468]], "relaxed_in": "r²SCAN", "starting_structure": "a calculated one from the Alexandria database"}, "ground_state": {"method": "r²SCAN", "program": "dft", "energy_above_hull_meV_per_atom": 62, "magnetic_order": "none"}, "notes_on_the_results": {"notes": ["Without the coupling, neither edge is a threefold level that lies clear of the other bands, so no split-off energy is given.", "The remaining notes are on the crystal's structure and ground state.", "The crystal lies 62 meV per atom above another structure of this formula, a measured one (COD 7209300) in space group P-62m.", "At its size, the gap in r²SCAN is typically 20 to 40% too narrow, by our tests, and can be under half the real one."]}, "run_times": {"this_property": ["r²SCAN+SOC single point with band energies (6 atoms, 128 k-points, with a search for the band edges over many further k-points): 9 s on 16 vCPUs (Intel Xeon)."]}}